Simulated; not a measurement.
{"formula": "Pb2WF8", "space_group": "P-1", "property": "electric field gradients and quadrupole couplings", "method": {"name": "r²SCAN+U+rVV10 (U = 3 eV on W)", "program": "dft", "known_error": "In our tests on 74 crystals, none a known magnet or with a U, 83 quadrupole couplings lay typically 10% from the measured ones, but small ones can be far off, and in four salts with nearly degenerate d orbitals Fe's Mössbauer splittings were mostly 1.6 to 3 times too large."}, "notes": ["The gradients are for atoms at rest. Vzz is the tensor's principal value of largest size. A site's number counts its element's sites in the structure's order.", "Spin–orbit coupling is left out, which can move the gradients at and beside Pb and W. In our tests it moved some heavy elements' by next to nothing, and Bi's in Bi₂Se₃ by over half.", "We haven't compared a gradient at Pb and W with measurement, so the known error doesn't cover it.", "The gradients are those of the magnetic state, whose order, uneven filling of the orbitals or slight distortion can give a site a gradient or an asymmetry that the structure's symmetry forbids. Where it makes a site's atoms differ, the largest is given.", "The remaining notes are on the crystal's structure and ground state.", "The magnetic orders were compared without spin–orbit coupling, which is strong on W, and can change which is lowest.", "r²SCAN+U+rVV10 can choose the wrong magnetic order, or give one to a crystal that really has none."], "caution": "Some of these results are doubtful; see the notes after them.", "structure": {"cell": {"a": 4.674, "b": 5.149, "c": 7.247, "alpha": 108.79, "beta": 105.21, "gamma": 94.09}, "sites": [["Pb", "2i", 0.3244, 0.3305, 0.6507], ["W", "1a", 0, 0, 0], ["F", "2i", 0.2327, -0.0011, 0.2801], ["F", "2i", 0.2589, 0.8063, 0.852], ["F", "2i", 0.2411, 0.5991, 0.4498], ["F", "2i", 0.2288, 0.3562, 0.0358]], "relaxed_in": "r²SCAN+U+rVV10 (U = 3 eV on W)", "starting_structure": "a calculated one from the Alexandria database"}, "values": {"sites": {"Pb": {"Vzz_1e21_V_per_m2": -21.2, "asymmetry": 0.73}, "W": {"Vzz_1e21_V_per_m2": -20.8, "asymmetry": 0.3}, "F1": {"Vzz_1e21_V_per_m2": 9.44, "asymmetry": 0.3, "Vzz_axis": "towards a neighbouring W"}, "F2": {"Vzz_1e21_V_per_m2": 8.73, "asymmetry": 0.85, "Vzz_axis": "towards a neighbouring W"}, "F3": {"Vzz_1e21_V_per_m2": -5.41, "asymmetry": 0.23, "Vzz_axis": "at 89° to its shortest bond (to Pb)"}, "F4": {"Vzz_1e21_V_per_m2": 8.1, "asymmetry": 0.5, "Vzz_axis": "towards a neighbouring W"}}}, "ground_state": {"method": "r²SCAN+U+rVV10", "program": "dft", "energy_above_hull_meV_per_atom": 0, "magnetic_order": "antiferromagnetic", "kind_of_order_is_decided_in_this_method": false}, "notes_on_the_results": {"notes": ["By Löwdin's projections, F1's p orbital along the axis of Vzz holds 1.78 electrons, and the two across it 1.92 each on average; F2's p orbital along the axis of Vzz holds 1.78 electrons, and the two across it 1.91 each on average; F4's p orbital along the axis of Vzz holds 1.79 electrons, and the two across it 1.90 each on average. These counts move charge from anions to cations, so they compare only between sites with like neighbours, and to about 0.03 electron. In our tests an imbalance of under 0.2 electron followed the gradient poorly.", "Where the asymmetry is near 1, Vzz's sign and axis say little.", "The remaining notes are on the crystal's structure and ground state.", "The crystal's relaxation moved far from the starting structure.", "The magnetic order is undecided, since the lowest states are too close to rank with confidence.", "The gap depends on the order: in r²SCAN+U+rVV10 and on the same k-points, another state, with a net moment of 2.0 μB per formula unit, has a gap that is 0.18 eV narrower.", "The electrons with a U may settle in several states, and this is the lowest that a search found in this cell.", "The gap in r²SCAN+U+rVV10 may be too narrow, but a U on Mo or W can also open a gap in a crystal that is really a metal."]}, "run_times": {"this_property": ["r²SCAN+U+rVV10 single point with electric field gradients (22 atoms, 140 k-points, spin-polarised): 31 s on 16 vCPUs (Intel Xeon).", "r²SCAN+U+rVV10 single point (22 atoms, 140 k-points, spin-polarised): 54 s on 16 vCPUs (Intel Xeon).", "Together these used 23 vCPU-minutes."]}}